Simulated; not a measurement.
{"formula": "YTcO4Br", "space_group": "C2/m", "property": "band gap", "method": {"name": "HSE06, without phonons or spin–orbit coupling", "program": "dft", "known_error": "In our one test on a magnet of a 4d or 5d metal HSE06's gap was about 2 eV wider than the measured one, and in 44 magnetic insulators of 3d metals it missed by 0.7 eV on average."}, "notes": ["Whether the gap is direct is judged in the zone of the magnetic cell, which is twice as large as the crystal's primitive cell and folds its bands.", "An atomic sphere holds only a third to three quarters of a 4d or 5d ion's spin.", "The remaining notes are on the crystal's structure and ground state.", "r²SCAN can choose the wrong magnetic order, or give one to a crystal that really has none."], "caution": "The crystal's structure or ground state is in some doubt; see the notes after the results.", "structure": {"cell": {"a": 10.512, "b": 7.02, "c": 6.865, "beta": 104.37}, "sites": [["Y", "4i", 0.227, 0, 0.1055], ["Tc", "4i", 0.369, 0, 0.7197], ["O", "4i", 0.2894, 0, 0.4683], ["O", "4i", 0.4621, 0, 0.2111], ["O", "8j", 0.196, 0.3183, 0.1431], ["Br", "4i", 0.0123, 0, 0.7532]], "relaxed_in": "r²SCAN", "starting_structure": "a calculated one from the Alexandria database"}, "values": {"band_gap_eV": 1.54, "gap_type": "direct", "least_direct_gap_eV": 1.54, "sizes_of_the_largest_moments_within_atomic_spheres_μB": {"Tc": 0.42}}, "ground_state": {"method": "r²SCAN", "program": "dft", "energy_above_hull_meV_per_atom": 27, "band_gap_eV": 0.54, "magnetic_order": "antiferromagnetic", "kind_of_order_is_decided_in_this_method": false}, "notes_on_the_results": {"notes": ["The remaining notes are on the crystal's structure and ground state.", "The magnetic order is undecided, since the lowest states are too close to rank with confidence.", "The gap depends on the order: in r²SCAN and on the same k-points, another state, with a net moment of 1.0 μB per formula unit, has a gap that is 0.17 eV narrower."]}, "run_times": {"this_property": ["HSE06 single point with band energies (28 atoms, 18 k-points, bands at 4 k-points, spin-polarised): 62 s on 16 vCPUs (Intel Xeon)."]}}